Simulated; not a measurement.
{"formula": "TlSr2IO6", "space_group": "R3", "property": "Bader charges", "method": {"name": "r²SCAN, with Bader's analysis of the density", "program": "our DFT code", "known_error": "In our tests on over 100 crystals, our DFT code's and VASP's mean charges of an element differed by 0.01 e in the median, and by about 0.3 e at most, in perchlorates, where our DFT code's match a calculation with all the electrons."}, "notes": ["A Bader charge is not an oxidation state: in a salt it's usually smaller, and in an alloy it also counts how the atoms share the space.", "Our own script averages the atoms' charges, and gives any maximum of the density on a bond between two like atoms of a non-metal or metalloid to those atoms.", "The values leave out spin–orbit coupling.", "The remaining notes are on the crystal's structure and ground state.", "The gap in r²SCAN is typically 20 to 30% too narrow, by our tests."], "values": {"mean_charges_e": {"Tl": 0.74, "Sr": 1.65, "I": 3.58, "O": -1.27}, "mean_basin_volumes_Å3": {"Tl": 28.8, "Sr": 18.1, "I": 8.7, "O": 16.2}}, "structure": {"cell": {"a": 6.052, "c": 16.185}, "sites": [["Tl", "3a", 0, 0, 0], ["Sr", "3a", 0, 0, 0.2184], ["Sr", "3a", 0, 0, 0.7397], ["I", "3a", 0, 0, 0.5336], ["O", "9b", 0.0746, 0.4026, 0.1377], ["O", "9b", 0.0874, 0.6731, 0.2732]], "relaxed_in": "r²SCAN", "starting_structure": "a calculated one from the Alexandria database"}, "ground_state": {"method": "r²SCAN", "program": "our DFT code", "energy_above_hull_meV_per_atom": 96, "magnetic_order": "none"}, "run_times": {"this_property": ["Our DFT code, r²SCAN single point with Bader charges (10 atoms, 6×6×6 k-mesh): 27 s on 4 vCPUs (Intel Xeon)."]}}